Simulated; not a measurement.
{"material": "AlN with Zr on 18.8% of the cation sites and compensating vacancies on 6.25% of the cation sites, stress-free", "wanted": "its permittivity, stiffness and piezoelectric constants", "series": ["AlN with 9 X on cation sites and 3 cation vacancies, in a cell of 48 formula units, stress-free: the element X changes", "AlN with 3n Zr on cation sites and n cation vacancies, in a cell of 48 formula units, stress-free: the number n changes", "Wurtzites with 9 Zr on cation sites and 3 cation vacancies, in a cell of 48 formula units, stress-free: the host changes"], "method": "Plane-wave PAW DFT in our DFT code, at 0 K, in a neutral periodic cell of 48 formula units, Al36Zr9N48, with a smooth cutoff centred at 570 eV (510 in HSE06). Structures were searched with the learned potential PET-MAD, and relaxed on the forces of r²SCAN+rVV10. The cations are in one fixed quasi-random arrangement. Vacancies and guest anions are on the lowest sites that a search of the stress-free phase found. The cell's a and c are relaxed, and it keeps its hexagonal shape. Values in r²SCAN, PBEsol, LDA and HSE06 are each relaxed again in that functional, on its own lattice. Gaps are between the last filled and the first empty level on four k-points that include Γ, after a search for lower electronic states. Optical permittivities and Born charges are by perturbation theory, on k-points that our DFT code refines. The ions' harmonic response, the stiffness and the Berry phases are by finite differences on the k-point (¼, ¼, ¼), and in HSE06 on those four points.", "definitions": "Permittivities are relative and at fixed strain, stiffnesses are at fixed field, and piezoelectric constants are the proper ones. All are those of one domain, with no part from moving walls, hopping defects or a change of phase. Axis 3 is c, from a cation to the anion that it bonds along c, and the tensors are averaged about it. d33f = e33/C33 and e31f = e31 − e33·C13/C33 are a clamped film's, kt² = e33²/(e33² + ε₀·ε33·C33), and the sound speed is the longitudinal one at open circuit. The effective polar frequency is that at which one vibration with all the Born charges' strength would give the ions' part of the permittivity. The shifts are means along axis 3, for a field or a strain along it, and linearity is tested only there. Coordinations are Hoppe's effective ones.", "known_errors": ["Mean errors of r²SCAN+rVV10 against measurements at room temperature, with marks that were set beforehand: undoped wurtzites' stiffness, 5% on 15 values (mark 10%); undoped wurtzites' piezoelectric constants, 17% on 6 values (mark 20%); undoped wurtzites' static permittivity, 8% on 5 values (mark 15%); AlScN's stiffness, 5% on 14 values (mark 10%) and 8% on 6 changes with doping (mark 50%); AlScN's piezoelectric constants e, 10% on 11 values (mark 20%) and 22% on 2 changes with doping (mark 50%); AlScN's piezoelectric constants d, 13% on 7 values (mark 30%); d33 in wurtzite alloys other than AlScN, 57% on 4 values (mark 30%), which misses; their gain in d33, 37% on 6 changes with doping (mark 50%); AlN alloys' coupling, 36% on 7 values (mark 30%) and 65% on 2 changes with doping (mark 50%), which misses; AlN alloys' sound speed, 6% on 5 values (mark 7%) and 20% on 3 changes with doping (mark 50%); AlN alloys' static permittivity, 19% on 8 values (mark 20%); wurtzites' optical permittivity, 12% on 11 values (mark 10%) and 37% on 5 changes with doping (mark 50%), which misses.", "For AlN and its alloys alone, the sizes were off by these amounts: static permittivity −35 to +15% (9 values); constants e −13 to +24% (14 values); constants d −22 to +28% (9 values); coupling −4 to +94% (7 values); stiffness −16 to +14% (19 values); optical permittivity −6 to −3% (3 values).", "Most alloys' measured values are films' or resonators', and laboratories differ by up to about half, so that error may not all be the method's. Strained films, GaN's piezoelectric constants and hosts other than AlN, GaN and ZnO weren't checked against measurements.", "Against denser k-meshes, in three alloys, the semilocal permittivities, stiffnesses and e33 moved by 0.2% at most, and the shears' e by under 2%.", "In 8 polar cells VASP, along our DFT code's patterns of shifts, differed on average by 12.6% in the ions' part of ε33, 1.2% in e33 and 0.3% in C33.", "In 12 nitride alloys, the standard deviation between two or three quasi-random arrangements was 0 to 8% in e33, 1 to 12% in d33f and 0 to 5% in ε33."], "phases": {"wurtzite": {"static_permittivity_33": {"r²SCAN+rVV10": 15.9, "r²SCAN": 16.2, "PBEsol": 17.2, "LDA": 16.54, "HSE06": 16.16}, "static_permittivity_11": {"r²SCAN+rVV10": 9.62, "r²SCAN": 9.62, "PBEsol": 10.17, "LDA": 10.01, "HSE06": 9.44}, "optical_permittivity_33": {"r²SCAN+rVV10": 5.2, "r²SCAN": 5.17, "PBEsol": 5.71, "LDA": 5.64, "HSE06": 4.97}, "optical_permittivity_11": {"r²SCAN+rVV10": 4.97, "r²SCAN": 4.95, "PBEsol": 5.42, "LDA": 5.36, "HSE06": 4.77}, "e33_C_per_m2": {"r²SCAN+rVV10": 1.92, "r²SCAN": 1.84, "PBEsol": 2.11, "LDA": 2.2, "HSE06": 1.98}, "e31_C_per_m2": {"r²SCAN+rVV10": -0.53, "r²SCAN": -0.49, "PBEsol": -0.57, "LDA": -0.61, "HSE06": -0.51}, "e15_C_per_m2": {"r²SCAN+rVV10": -0.3, "r²SCAN": -0.28, "PBEsol": -0.31, "LDA": -0.33, "HSE06": -0.28}, "d33_pm_per_V": {"r²SCAN+rVV10": 11.1, "r²SCAN": 10.5, "PBEsol": 14.5, "LDA": 14.7, "HSE06": 11.9}, "d31_pm_per_V": {"r²SCAN+rVV10": -4.2, "r²SCAN": -3.9, "PBEsol": -5.4, "LDA": -5.6, "HSE06": -4.3}, "d15_pm_per_V": {"r²SCAN+rVV10": -3.2, "r²SCAN": -3.0, "PBEsol": -3.5, "LDA": -3.7, "HSE06": -2.9}, "d33f_pm_per_V": {"r²SCAN+rVV10": 7.43, "r²SCAN": 7.17, "PBEsol": 9.19, "LDA": 9.11, "HSE06": 7.91}, "e31f_C_per_m2": {"r²SCAN+rVV10": -1.38, "r²SCAN": -1.29, "PBEsol": -1.61, "LDA": -1.71, "HSE06": -1.42}, "thickness_coupling_kt2_percent": {"r²SCAN+rVV10": 9.2, "r²SCAN": 8.4, "PBEsol": 11.3, "LDA": 12.0, "HSE06": 9.9}, "C33_GPa": {"r²SCAN+rVV10": 258, "r²SCAN": 257, "PBEsol": 230, "LDA": 241, "HSE06": 251}, "C11_GPa": {"r²SCAN+rVV10": 302, "r²SCAN": 302, "PBEsol": 282, "LDA": 292, "HSE06": 304}, "C12_GPa": {"r²SCAN+rVV10": 129, "r²SCAN": 127, "PBEsol": 126, "LDA": 132, "HSE06": 130}, "C13_GPa": {"r²SCAN+rVV10": 114, "r²SCAN": 112, "PBEsol": 113, "LDA": 120, "HSE06": 115}, "C44_GPa": {"r²SCAN+rVV10": 94, "r²SCAN": 94, "PBEsol": 87, "LDA": 90, "HSE06": 96}, "sound_speed_along_c_km_per_s": {"r²SCAN+rVV10": 8.62, "r²SCAN": 8.6, "PBEsol": 8.25, "LDA": 8.38, "HSE06": 8.53}, "gap_eV": {"r²SCAN+rVV10": 2.7, "r²SCAN": 2.7, "PBEsol": 2.31, "LDA": 2.3, "HSE06": 3.58}, "lattice_constants_A": {"r²SCAN+rVV10": [3.221, 4.964], "r²SCAN": [3.226, 4.974], "PBEsol": [3.23, 4.95], "LDA": [3.206, 4.911], "HSE06": [3.224, 4.953]}, "what_explains_them_in_r²SCAN+rVV10": {"c_over_a": 1.541, "mean_u": 0.4008, "least_and_most_buckling_of_a_column_A": [0.09, 0.63], "volume_per_cation_site_A3": 22.3, "density_g_per_cm3": 3.823, "by_element": {"Al": {"coordination": 4.0, "bond_A": 1.897, "bader_charge_e": 2.5, "born_charge_11_33_e": [2.63, 2.77], "shift_against_N_pm_per_MV_per_cm": 0.33, "shift_against_N_pm_per_percent_of_strain": 1.06}, "Zr": {"coordination": 4.1, "bond_A": 2.083, "bader_charge_e": 2.32, "born_charge_11_33_e": [3.91, 4.51], "shift_against_N_pm_per_MV_per_cm": 0.76, "shift_against_N_pm_per_percent_of_strain": 1.45}, "N": {"coordination": 3.6, "bond_A": 1.919, "bader_charge_e": -2.31, "born_charge_11_33_e": [-2.71, -2.92]}}, "largest_shear_stress_that_the_held_shape_leaves_GPa": 0.7, "vacancies'_and_guest_anions'_sites": [{"what": "cation vacancy", "bonded_sites": ["N", "N", "N", "N"], "nearest_dopant_A": 3.1, "nearest_vacancy_A": 4.5}, {"what": "cation vacancy", "bonded_sites": ["N", "N", "N", "N"], "nearest_dopant_A": 3.1, "nearest_vacancy_A": 5.5}, {"what": "cation vacancy", "bonded_sites": ["N", "N", "N", "N"], "nearest_dopant_A": 3.1, "nearest_vacancy_A": 4.5}], "effective_polar_frequency_11_33_per_cm": [607, 429], "ions'_part_of_the_permittivity_33": {"linear": 10.69, "between fields of ±1 MV/cm": 10.7}, "with_the_ions_clamped": {"e33_C_per_m2": -0.41, "C33_GPa": 407}, "ions'_part_of_e33_C_per_m2": {"linear": 2.33, "between strains of ±0.5%": 2.33}}}}, "changes": {"from": "AlN, stress-free", "the wurtzite phase's static permittivity along c": {"r²SCAN+rVV10": 6.75, "r²SCAN": 7.03, "PBEsol": 7.41, "LDA": 7.01, "HSE06": 7.01, "methods_agree_on_the_sign": "yes"}, "the wurtzite phase's e33, in C/m²": {"r²SCAN+rVV10": 0.41, "r²SCAN": 0.38, "PBEsol": 0.52, "LDA": 0.56, "HSE06": 0.45, "methods_agree_on_the_sign": "yes"}, "the wurtzite phase's d33 with its plane clamped, in pm/V": {"r²SCAN+rVV10": 3.51, "r²SCAN": 3.36, "PBEsol": 4.71, "LDA": 4.68, "HSE06": 3.89, "methods_agree_on_the_sign": "yes"}, "the wurtzite phase's thickness coupling kt², in %": {"r²SCAN+rVV10": 2.4, "r²SCAN": 2.0, "PBEsol": 3.7, "LDA": 4.1, "HSE06": 2.8, "methods_agree_on_the_sign": "yes"}, "the wurtzite phase's C33, in GPa": {"r²SCAN+rVV10": -126, "r²SCAN": -127, "PBEsol": -124, "LDA": -130, "HSE06": -130, "methods_agree_on_the_sign": "yes"}}, "r²SCAN+rVV10_structure_of_the_wurtzite_phase": {"cell_A": [[9.663, 0.0, 0.0], [0.0, 11.158, 0.0], [0.0, 0.0, 9.927]], "fractional_positions": {"Al": "0.0037 0.0018 0.0041; 0.1626 0.2493 0.0009; 0.9978 0.1644 0.2528; 0.1508 0.4114 0.2481; 0.9939 0.0025 0.5073; 0.1594 0.2510 0.5059; 0.9980 0.1667 0.7546; 0.1604 0.4112 0.7558; 0.0050 0.5040 0.9988; 0.9974 0.6703 0.2546; 0.1447 0.9237 0.2599; 0.9974 0.4994 0.5085; 0.1573 0.7510 0.4943; 0.9945 0.6670 0.7552; 0.1615 0.9234 0.7519; 0.5027 0.2505 0.0098; 0.3291 0.1812 0.2519; 0.5088 0.2460 0.5007; 0.3281 0.1597 0.7533; 0.3396 0.4815 0.0208; 0.5099 0.7484 0.9891; 0.5041 0.7466 0.5134; 0.5008 0.9185 0.7230; 0.8341 0.2479 0.0012; 0.6615 0.1561 0.2535; 0.6777 0.9981 0.5082; 0.8335 0.2483 0.5062; 0.6719 0.1643 0.7511; 0.8428 0.4165 0.7621; 0.6664 0.5018 0.9965; 0.8530 0.7471 0.0001; 0.8389 0.9212 0.2553; 0.6807 0.5042 0.5153; 0.8359 0.7520 0.5070; 0.6788 0.6718 0.7603; 0.8421 0.9161 0.7514", "Zr": "0.3355 0.9947 0.0236; 0.3392 0.9992 0.4636; 0.5013 0.4116 0.7319; 0.3190 0.6816 0.1999; 0.3419 0.4943 0.4453; 0.3177 0.6663 0.7693; 0.6710 0.9955 0.9976; 0.8234 0.4159 0.2429; 0.6594 0.6826 0.2432", "N": "0.9941 0.0060 0.1948; 0.1564 0.2515 0.1926; 0.9975 0.1660 0.4466; 0.1462 0.4095 0.4410; 0.9973 0.0056 0.6956; 0.1635 0.2480 0.6976; 0.9968 0.1679 0.9452; 0.1689 0.4139 0.9487; 0.0036 0.5086 0.1916; 0.1442 0.7660 0.2232; 0.9930 0.6613 0.4488; 0.1472 0.9149 0.4516; 0.0023 0.4975 0.6982; 0.1499 0.7590 0.6898; 0.9893 0.6537 0.9358; 0.1647 0.9378 0.9392; 0.3027 0.0138 0.2334; 0.5004 0.2207 0.1894; 0.3333 0.1910 0.4447; 0.5233 0.4126 0.4980; 0.3265 0.0005 0.6913; 0.4997 0.2287 0.6937; 0.3329 0.1755 0.9448; 0.5029 0.4124 0.9485; 0.3155 0.4922 0.2173; 0.4975 0.7734 0.1732; 0.3361 0.6799 0.4466; 0.5178 0.9095 0.4966; 0.3152 0.4950 0.6879; 0.5056 0.7404 0.7052; 0.3535 0.6457 0.9730; 0.4976 0.9048 0.9204; 0.6872 0.0013 0.1955; 0.8304 0.2370 0.1927; 0.6709 0.1623 0.4485; 0.8337 0.4156 0.4546; 0.6789 0.0011 0.7046; 0.8337 0.2529 0.6977; 0.6686 0.1771 0.9393; 0.8361 0.4133 0.9560; 0.6625 0.5109 0.1830; 0.8465 0.7602 0.1920; 0.6685 0.6661 0.4575; 0.8366 0.9150 0.4481; 0.6886 0.5089 0.7076; 0.8348 0.7539 0.6952; 0.6771 0.6700 0.9506; 0.8522 0.9095 0.9408"}}, "run_times": ["one phase's search with PET-MAD, and its r²SCAN+rVV10 relaxations in our DFT code, 2 runs (93 atoms): 682 to 2,358 s each on 8 vCPUs (AMD EPYC).", "r²SCAN+rVV10 relaxations and responses to fields and strains, for 1 phase, in our DFT code (93 atoms): 813 s on 16 vCPUs (AMD EPYC).", "the phases relaxed again in r²SCAN, in our DFT code, with steps from PET-MAD (93 atoms): 45 s on 8 vCPUs (AMD EPYC).", "r²SCAN relaxations and responses to fields and strains, for 1 phase, in our DFT code (93 atoms): 582 s on 16 vCPUs (AMD EPYC).", "the phases relaxed again in PBEsol, in our DFT code, with steps from PET-MAD (93 atoms): 51 s on 8 vCPUs (AMD EPYC).", "PBEsol relaxations and responses to fields and strains, for 1 phase, in our DFT code (93 atoms): 367 s on 16 vCPUs (AMD EPYC).", "the phases relaxed again in LDA, in our DFT code, with steps from PET-MAD (93 atoms): 48 s on 8 vCPUs (AMD EPYC).", "LDA relaxations and responses to fields and strains, for 1 phase, in our DFT code (93 atoms): 342 s on 16 vCPUs (Intel Xeon).", "HSE06 relaxations and responses to fields and strains, for 1 phase, in our DFT code (93 atoms): 132 s on one H200."]}